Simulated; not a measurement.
{"formula": "SnNbI6", "space_group": "C2/m", "property": "magnetic ordering temperature, exchange couplings and magnons", "method": {"name": "r²SCAN+rVV10 fit to collinear orders' energies, with a classical Monte Carlo", "program": "The DFT code and UppASD 6.0.2", "known_error": "On insulators in our tests, it came within a quarter of the measured ordering temperature for 8 of 17, and was mostly too high."}, "notes": ["These values belong to the calculated collinear order, which may well not be the real one, and another order would have others.", "The couplings are from the energies of collinear orders, with the relaxed crystal held. 11 runs were made, in cells of up to 32 atoms. The k-meshes have 16 to 36 points.", "The Curie–Weiss temperature is much rougher than an ordering temperature, and can have the wrong sign where couplings compete.", "A coupling's neighbours are the number of such pairs that an atom of its first site has, on average.", "With the same couplings, quantum spins S would have mean-field and Curie–Weiss temperatures (S + 1)/S times as large as these classical ones.", "The values leave out spin–orbit coupling.", "The remaining notes are on the crystal's structure and ground state.", "Without a U, the gap in r²SCAN+rVV10 of a compound with moments on an open d shell can be several times too narrow.", "r²SCAN+rVV10 can choose the wrong magnetic order, or give one to a crystal that really has none."], "caution": "Some of these results are doubtful; see the notes after them.", "structure": {"cell": {"a": 7.063, "b": 12.449, "c": 7.627, "beta": 83.97}, "sites": [["Sn", "2a", 0, 0, 0], ["Nb", "2c", 0, 0, 0.5], ["I", "4i", 0.3239, 0, 0.2448], ["I", "8j", 0.1625, 0.1572, 0.701]], "relaxed_in": "r²SCAN+rVV10", "starting_structure": "a calculated one from the Alexandria database"}, "values": {"neel_temperature_K": null, "mean_field_temperature_K": null, "curie_weiss_temperature_K": -20, "model_keeps_the_order": null, "magnon_bandwidth_meV": null, "mean_spins_with_what_they_induce_μB": {"Nb": 1.0}, "chief_couplings": [{"pair": "Nb–Nb", "distance_Å": 7.06, "neighbours": 2, "spins": "opposed", "J_meV": -0.93}, {"pair": "Nb–Nb", "distance_Å": 7.16, "neighbours": 2, "spins": "opposed", "J_meV": 0.65}, {"pair": "Nb–Nb", "distance_Å": 7.16, "neighbours": 2, "spins": "parallel", "J_meV": 0.56}, {"pair": "Nb–Nb", "distance_Å": 7.63, "neighbours": 2, "spins": "opposed", "J_meV": -2.88}]}, "ground_state": {"method": "r²SCAN+rVV10", "program": "dft", "energy_above_hull_meV_per_atom": 59, "magnetic_order": "antiferromagnetic"}, "notes_on_the_results": {"notes": ["They are fitted to E = −Σ J e·e over pairs of unit vectors, so a positive J favours parallel spins. There are 4 couplings, out to 7.6 Å, which take in those of longer bonds. The fit misses the energies by 0.35 meV per spin, where those energies span 8.7 meV per spin. So large a misfit could hide weak couplings that matter, so the results are rough.", "All of one atom's couplings add up to: Nb +7.45 meV. In such a sum each counts as positive where it favours this order. In the model, parallel spins lie 6.3 meV per spin above this order, with the structure held.", "Cooled in UppASD, the model ends in a spiral or canted state, 0.30 meV per spin below this order. That gain is 7.3% of the cooled state's energy. In that state the Nb–Nb pairs at 7.16 Å that are opposed in this order have a mean cosine of +0.50, and the Nb–Nb pairs at 7.16 Å that are parallel in this order have a mean cosine of +0.17. The gain is under twice what the fit misses its own energies by, so it doesn't show which state is really lower.", "In a classical Monte Carlo (UppASD) the cooled state orders at 16 K, against 31 K in mean field. Since that state isn't the collinear order that was calculated, neither of its temperatures is given as a value.", "The remaining notes are on the crystal's structure and ground state.", "The crystal's relaxation moved far from the starting structure."]}, "run_times": {"this_property": ["r²SCAN+rVV10 single point, 11 runs (spin-polarised): from 14 s (16 atoms, 36 k-points) to 29 s (32 atoms, 18 k-points) on 16 vCPUs (AMD EPYC), summing to 3.7 min.", "UppASD, classical Heisenberg Monte Carlo temperature scan with the model's ground state (2 spins and 8 couplings per cell, supercells of some thousands of spins): 23 s on 16 vCPUs (AMD EPYC).", "Together these used 66 vCPU-minutes."]}}